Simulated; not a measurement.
{"material": "PdSn₃ on 6H-SiC(0001)", "family": "contacts to silicon carbide", "design": {"semiconductor": "6H-SiC", "face": "(0001)", "contact": "PdSn3"}, "name": "PdSn₃ on 6H-SiC(0001)", "semiconductor": "6H-SiC", "semiconductor_face": "(0001)", "contact": "PdSn3", "contact_structure": "relaxed from COD 1536193", "contact_space_group": "Cmce", "spin": "none, so any magnetic order is left out", "terminating_element": null, "segregated_element": null, "method": "Periodic cells of alternating semiconductor and contact, each with two interfaces and its own orientation of the contact, which takes the strain. The learned potential PET-MAD chose each cell's endings and arrangement. Our DFT code then relaxed all but the semiconductor's middle in r²SCAN (PAW, 480 eV). A barrier joins r²SCAN's Fermi level to the bulk's HSE06 band edges through the electrostatic potential in that middle, with spin–orbit coupling in the valence edge. It is the named face's, and the interface energy is the mean of that face's and the opposite one's. The interface energy is against the bulk semiconductor and the strained contact, whose strain energy is the learned potential's, at the chemical potentials given, and against the pure element for any added atoms. A relaxation has settled once its forces are under 0.12 eV/Å and the next step promises under 0.03 eV, or once they are under 0.35 eV/Å and two steps have gained under 0.03 eV.", "check_against_measurements": {"summary": "This method failed its comparison with measurements on such contacts. Against 8 published barriers of cleanly laid or reacted contacts on bare 6H-SiC, it was 0.39 eV off (root mean square), and 0.18 eV too high on average. Seven more, on oxygen-covered 3C-SiC, were 0.71 eV too low. Over all 15, the difference between two contacts was 0.51 eV off, which is worse than the 0.41 eV of predicting none, and had the right sign in only 12 of 23 pairs that differ by 0.2 eV or more. Most compounds, and interface energies, are unchecked. The calculated gaps are 0.11 to 0.14 eV under the measured ones in Hara's thesis (Kyoto University). So these values are this method's, and aren't known to be a real contact's.", "properties": {}}, "notes": ["with one cell, the barrier is that of the arrangement found, and another search could give a different one", "on this polar face the barrier is rough, as the potential's slope in the semiconductor's middle is followed in a straight line to the face", "every interface is clean and at 0 K; the search lets the outer 3 to 4 Å of each crystal mix, which for a reactive metal can take up most or all of the contact, as that may be only 11 Å thick", "the search is short and can miss the lowest arrangement, and the barriers have no image lowering or band bending", "the k-mesh is shifted to leave out the zone's centre, so states at a band's very edge aren't sampled; a negative barrier means that the Fermi level lies in the band, and its size is rough", "VASP supplied the band edges' small steps from the k-mesh to the true extrema, and the spin–orbit shift", "the search could add or remove outer atoms, so the element that meets the contact needn't be the one that usually ends this face"], "electron_barrier_eV": 1.34, "hole_barrier_eV": 1.57, "hse06_band_gap_eV": 2.91, "interface_energy_J_per_m2": 1.61, "values_are": "means over the cells", "cells_without_a_result": 0, "barrier_standard_error_eV": 0.27, "barrier_standard_error_is": "from the 0.27 eV by which such a contact's cells usually scatter", "chemical_potentials_against_the_elements_eV": {"Si": -0.36, "C": -0.36, "Pd": -0.6, "Sn": -0.2}, "cells": [{"contact_face": "(201)", "contact_strains_percent": [-1.8, -5.1], "area_angstrom2": 65.6, "formula": "C64Pd13Si68Sn27", "electron_barrier_eV": 1.34, "hole_barrier_eV": 1.57, "interface_energy_J_per_m2": 1.61, "rough_electron_barrier_at_the_opposite_face_eV": 1.77, "k_mesh": [4, 4, 1], "largest_force_eV_per_angstrom": 0.045, "relaxation_settled": true, "thickest_mixed_layer_angstrom": 0.0, "contact_atoms": 40, "contact_atoms_over_3.6_angstrom_from_the_semiconductors": 22, "structure_from_the_learned_potential": {"lattice_angstrom": [[-6.153, 0.0, 0.0], [3.077, -10.658, 0.0], [0.468, -5.213, 35.233]], "species": ["Pd", "Sn", "Sn", "Sn", "Sn", "Sn", "Pd", "Pd", "Sn", "Sn", "Sn", "Pd", "Si", "Si", "Si", "Si", "C", "C", "C", "C", "C", "C", "C", "C", "Si", "Si", "Si", "Si", "Si", "Si", "Si", "Si", "C", "C", "C", "C", "C", "C", "C", "C", "Si", "Si", "Si", "Si", "Si", "Si", "Si", "Si", "C", "C", "C", "C", "C", "C", "C", "C", "Si", "Si", "Si", "Si", "Si", "Si", "Si", "Si", "C", "C", "C", "C", "C", "C", "C", "C", "Si", "Si", "Si", "Si", "Si", "Si", "Si", "Si", "C", "C", "C", "C", "C", "C", "C", "C", "Si", "Si", "Si", "Si", "Si", "Si", "Si", "Si", "C", "C", "C", "C", "C", "C", "C", "C", "Si", "Si", "Si", "Si", "Si", "Si", "Si", "Si", "C", "C", "C", "C", "C", "C", "C", "C", "Si", "Si", "Si", "Si", "Si", "Si", "Si", "Si", "C", "C", "C", "C", "C", "C", "C", "C", "Si", "Si", "Si", "Si", "Si", "Si", "Si", "Si", "Pd", "Sn", "Pd", "Sn", "Pd", "Pd", "Sn", "Sn", "Sn", "Pd", "Sn", "Sn", "Pd", "Sn", "Sn", "Sn", "Sn", "Sn", "Sn", "Pd", "Pd", "Sn", "Sn", "Sn", "Sn", "Sn", "Sn", "Pd"], "cartesian_positions_angstrom": [[-1.832, -6.277, -13.54], [-3.663, -4.369, -13.238], [2.38, -8.076, -12.895], [-0.405, -4.045, -13.037], [-5.901, -0.552, -12.725], [-3.038, -0.344, -12.059], [-1.518, -8.85, -11.288], [-1.273, -2.238, -11.188], [-1.534, -6.251, -10.207], [1.474, -6.397, -10.114], [-3.264, -3.55, -10.075], [-5.163, -0.834, -10.015], [0.338, -9.052, -9.733], [0.277, -3.202, -9.733], [-3.258, -9.064, -9.695], [-1.416, -0.53, -9.598], [0.014, -3.524, -7.894], [-1.537, -6.22, -7.892], [0.024, -8.888, -7.87], [1.54, -6.22, -7.854], [-4.646, -0.879, -7.848], [-3.08, -8.872, -7.834], [-3.076, -3.545, -7.837], [-1.556, -0.867, -7.783], [-0.001, -5.328, -7.296], [-3.072, -5.331, -7.277], [-1.526, -7.978, -7.28], [-3.126, -0.006, -7.24], [-1.545, -2.664, -7.256], [-4.598, -2.628, -7.234], [1.543, -7.974, -7.22], [-6.136, 0.003, -7.193], [-1.534, -8.004, -5.36], [-3.07, -5.338, -5.356], [-4.619, -2.67, -5.336], [1.532, -7.993, -5.332], [-0.004, -5.324, -5.371], [-1.539, -2.667, -5.354], [-3.094, -0.006, -5.335], [-0.012, 0.003, -5.31], [-3.078, -8.879, -4.716], [1.536, -6.208, -4.732], [-0.003, -3.556, -4.728], [-0.003, -8.89, -4.718], [-1.534, -6.222, -4.737], [-3.079, -3.561, -4.73], [-4.626, -0.893, -4.713], [-1.551, -0.89, -4.719], [-3.077, -8.882, -2.831], [1.538, -6.217, -2.831], [0.0, -3.553, -2.831], [0.0, -8.882, -2.831], [-1.538, -6.217, -2.831], [-3.077, -3.553, -2.831], [-4.615, -0.888, -2.831], [-1.538, -0.888, -2.831], [1.538, -9.77, -2.204], [0.0, -7.105, -2.204], [-1.538, -4.441, -2.204], [-1.538, -9.77, -2.204], [-3.077, -7.105, -2.204], [-4.615, -4.441, -2.204], [0.0, -1.776, -2.204], [-3.077, -1.776, -2.204], [1.538, -9.77, -0.317], [0.0, -7.105, -0.317], [-1.538, -4.441, -0.317], [-1.538, -9.77, -0.317], [-3.077, -7.105, -0.317], [-4.615, -4.441, -0.317], [0.0, -1.776, -0.317], [-3.077, -1.776, -0.317], [-1.538, -7.993, 0.314], [-3.077, -5.329, 0.314], [-4.615, -2.664, 0.314], [1.538, -7.993, 0.314], [0.0, -5.329, 0.314], [-1.538, -2.664, 0.314], [-3.077, 0.0, 0.314], [0.0, 0.0, 0.314], [-1.538, -7.993, 2.206], [-3.077, -5.329, 2.206], [-4.615, -2.664, 2.206], [1.538, -7.993, 2.206], [0.0, -5.329, 2.206], [-1.538, -2.664, 2.206], [-3.077, 0.0, 2.206], [0.0, 0.0, 2.206], [1.538, -9.77, 2.831], [0.0, -7.105, 2.831], [-1.538, -4.441, 2.831], [-1.538, -9.77, 2.831], [-3.077, -7.105, 2.831], [-4.615, -4.441, 2.831], [0.0, -1.776, 2.831], [-3.077, -1.776, 2.831], [1.539, -9.772, 4.721], [0.001, -7.105, 4.725], [-1.536, -4.439, 4.719], [-1.539, -9.77, 4.722], [-3.076, -7.111, 4.721], [-4.612, -4.444, 4.718], [0.001, -1.78, 4.724], [-3.073, -1.785, 4.721], [-3.078, -8.886, 5.352], [1.542, -6.218, 5.346], [0.004, -3.559, 5.347], [0.001, -8.885, 5.35], [-1.541, -6.217, 5.343], [-3.077, -3.561, 5.348], [-4.61, -0.888, 5.343], [-1.539, -0.888, 5.349], [-4.619, -0.879, 7.232], [-3.076, -8.876, 7.25], [-1.54, -0.882, 7.243], [-3.078, -3.556, 7.233], [-0.004, -8.879, 7.251], [-1.547, -6.204, 7.227], [-0.002, -3.552, 7.24], [1.54, -6.211, 7.236], [-4.613, -2.654, 7.845], [-0.0, -0.001, 7.88], [-1.539, -7.97, 7.86], [1.536, -7.98, 7.867], [-3.083, -0.006, 7.887], [-1.544, -2.657, 7.856], [-3.079, -5.331, 7.884], [-0.004, -5.339, 7.87], [0.006, -0.001, 9.786], [-4.617, -2.664, 9.729], [-1.54, -7.964, 9.754], [1.538, -7.976, 9.775], [-3.078, -5.319, 9.794], [-1.545, -2.652, 9.748], [-3.096, -0.008, 9.809], [-0.002, -5.341, 9.765], [-3.062, -8.877, 10.336], [-0.014, -8.874, 10.351], [-3.086, -3.537, 10.359], [-4.633, -0.921, 10.486], [0.001, -3.555, 10.301], [-1.535, -0.889, 10.465], [1.534, -6.193, 10.49], [-1.537, -6.197, 10.49], [-4.841, -1.25, 12.877], [-3.119, -8.514, 12.929], [-1.522, -0.709, 12.854], [0.138, -8.382, 12.904], [1.568, -6.037, 12.929], [-1.522, -6.191, 12.933], [-2.941, -3.266, 12.961], [-0.093, -3.696, 12.917], [-3.246, -0.321, 14.895], [-1.379, -8.402, 15.114], [-3.13, -6.149, 15.368], [2.952, -10.597, 15.155], [-4.577, -3.875, 14.966], [-0.036, -5.971, 15.84], [-0.155, -2.563, 16.528], [-3.256, -2.455, 16.975], [0.635, -8.987, 17.046], [-2.462, -8.718, 17.671], [-2.013, -5.209, 18.133], [1.812, -6.687, 17.999], [-1.312, -2.718, 18.98], [0.997, -4.272, 19.211], [-5.764, -0.603, 19.288], [-2.706, -0.359, 19.473], [-0.225, -7.436, 19.731], [-3.253, -7.036, 20.518], [-3.169, -3.101, 21.151], [-1.192, -4.967, 20.788]]}, "structure_relaxed_in_r2scan": {"lattice_angstrom": [[-6.153, 0.0, 0.0], [3.077, -10.658, 0.0], [0.54, -5.107, 35.062]], "species": ["Pd", "Sn", "Sn", "Sn", "Sn", "Sn", "Pd", "Pd", "Sn", "Sn", "Sn", "Pd", "Si", "Si", "Si", "Si", "C", "C", "C", "C", "C", "C", "C", "C", "Si", "Si", "Si", "Si", "Si", "Si", "Si", "Si", "C", "C", "C", "C", "C", "C", "C", "C", "Si", "Si", "Si", "Si", "Si", "Si", "Si", "Si", "C", "C", "C", "C", "C", "C", "C", "C", "Si", "Si", "Si", "Si", "Si", "Si", "Si", "Si", "C", "C", "C", "C", "C", "C", "C", "C", "Si", "Si", "Si", "Si", "Si", "Si", "Si", "Si", "C", "C", "C", "C", "C", "C", "C", "C", "Si", "Si", "Si", "Si", "Si", "Si", "Si", "Si", "C", "C", "C", "C", "C", "C", "C", "C", "Si", "Si", "Si", "Si", "Si", "Si", "Si", "Si", "C", "C", "C", "C", "C", "C", "C", "C", "Si", "Si", "Si", "Si", "Si", "Si", "Si", "Si", "C", "C", "C", "C", "C", "C", "C", "C", "Si", "Si", "Si", "Si", "Si", "Si", "Si", "Si", "Pd", "Sn", "Pd", "Sn", "Pd", "Pd", "Sn", "Sn", "Sn", "Pd", "Sn", "Sn", "Pd", "Sn", "Sn", "Sn", "Sn", "Sn", "Sn", "Pd", "Pd", "Sn", "Sn", "Sn", "Sn", "Sn", "Sn", "Pd"], "cartesian_positions_angstrom": [[-1.873, -6.286, -13.602], [-3.654, -4.354, -13.237], [2.315, -7.982, -12.788], [-0.402, -4.048, -13.073], [-5.888, -0.505, -12.73], [-3.063, -0.359, -11.889], [-1.53, -8.818, -11.287], [-1.255, -2.262, -11.207], [-1.54, -6.26, -10.193], [1.464, -6.388, -10.115], [-3.213, -3.613, -10.077], [-5.168, -0.854, -9.995], [0.339, -8.997, -9.732], [0.296, -3.186, -9.726], [-3.242, -9.033, -9.675], [-1.38, -0.54, -9.607], [0.016, -3.533, -7.904], [-1.533, -6.23, -7.898], [0.024, -8.901, -7.87], [1.543, -6.226, -7.859], [-4.643, -0.886, -7.842], [-3.077, -8.877, -7.82], [-3.072, -3.554, -7.85], [-1.559, -0.866, -7.802], [0.001, -5.335, -7.297], [-3.067, -5.341, -7.276], [-1.522, -7.98, -7.272], [-3.119, -0.007, -7.231], [-1.543, -2.667, -7.263], [-4.597, -2.644, -7.235], [1.543, -7.977, -7.211], [-6.139, -0.002, -7.188], [-1.53, -7.992, -5.36], [-3.073, -5.33, -5.358], [-4.612, -2.664, -5.338], [1.536, -7.99, -5.329], [0.0, -5.319, -5.373], [-1.532, -2.661, -5.357], [-3.088, 0.002, -5.334], [-0.005, 0.007, -5.313], [-3.072, -8.874, -4.716], [1.538, -6.207, -4.729], [0.002, -3.553, -4.727], [-0.003, -8.881, -4.717], [-1.534, -6.213, -4.734], [-3.072, -3.557, -4.728], [-4.618, -0.89, -4.71], [-1.544, -0.888, -4.718], [-3.077, -8.882, -2.831], [1.538, -6.217, -2.831], [0.0, -3.553, -2.831], [0.0, -8.882, -2.831], [-1.538, -6.217, -2.831], [-3.077, -3.553, -2.831], [-4.615, -0.888, -2.831], [-1.538, -0.888, -2.831], [1.538, -9.77, -2.204], [0.0, -7.105, -2.204], [-1.538, -4.441, -2.204], [-1.538, -9.77, -2.204], [-3.077, -7.105, -2.204], [-4.615, -4.441, -2.204], [0.0, -1.776, -2.204], [-3.077, -1.776, -2.204], [1.538, -9.77, -0.317], [0.0, -7.105, -0.317], [-1.538, -4.441, -0.317], [-1.538, -9.77, -0.317], [-3.077, -7.105, -0.317], [-4.615, -4.441, -0.317], [0.0, -1.776, -0.317], [-3.077, -1.776, -0.317], [-1.538, -7.993, 0.314], [-3.077, -5.329, 0.314], [-4.615, -2.664, 0.314], [1.538, -7.993, 0.314], [0.0, -5.329, 0.314], [-1.538, -2.664, 0.314], [-3.077, 0.0, 0.314], [0.0, 0.0, 0.314], [-1.538, -7.993, 2.206], [-3.077, -5.329, 2.206], [-4.615, -2.664, 2.206], [1.538, -7.993, 2.206], [0.0, -5.329, 2.206], [-1.538, -2.664, 2.206], [-3.077, 0.0, 2.206], [0.0, 0.0, 2.206], [1.538, -9.77, 2.831], [0.0, -7.105, 2.831], [-1.538, -4.441, 2.831], [-1.538, -9.77, 2.831], [-3.077, -7.105, 2.831], [-4.615, -4.441, 2.831], [0.0, -1.776, 2.831], [-3.077, -1.776, 2.831], [1.539, -9.773, 4.723], [0.001, -7.11, 4.725], [-1.538, -4.445, 4.718], [-1.538, -9.772, 4.724], [-3.077, -7.109, 4.721], [-4.615, -4.446, 4.72], [0.0, -1.778, 4.725], [-3.076, -1.78, 4.724], [-3.077, -8.884, 5.351], [1.54, -6.221, 5.35], [-0.0, -3.558, 5.346], [0.002, -8.887, 5.355], [-1.538, -6.22, 5.347], [-3.076, -3.559, 5.348], [-4.614, -0.888, 5.352], [-1.539, -0.889, 5.353], [-4.614, -0.89, 7.244], [-3.076, -8.887, 7.244], [-1.539, -0.89, 7.248], [-3.075, -3.564, 7.237], [0.003, -8.892, 7.254], [-1.538, -6.221, 7.234], [-0.001, -3.565, 7.233], [1.541, -6.224, 7.243], [-4.616, -2.67, 7.854], [0.001, -0.007, 7.882], [-1.537, -7.99, 7.865], [1.541, -7.993, 7.879], [-3.078, -0.013, 7.898], [-1.537, -2.669, 7.863], [-3.074, -5.342, 7.882], [-0.0, -5.344, 7.877], [0.001, -0.016, 9.791], [-4.62, -2.676, 9.739], [-1.537, -7.987, 9.757], [1.542, -7.996, 9.79], [-3.074, -5.354, 9.79], [-1.538, -2.675, 9.754], [-3.083, -0.029, 9.828], [-0.0, -5.358, 9.775], [-3.06, -8.895, 10.347], [-0.011, -8.894, 10.358], [-3.086, -3.57, 10.343], [-4.634, -0.931, 10.478], [0.004, -3.578, 10.334], [-1.526, -0.921, 10.471], [1.537, -6.218, 10.489], [-1.534, -6.223, 10.482], [-4.862, -1.159, 12.858], [-3.1, -8.401, 12.913], [-1.496, -0.923, 12.869], [0.102, -8.4, 12.899], [1.518, -6.072, 12.95], [-1.484, -6.157, 12.926], [-3.042, -3.255, 12.899], [-0.172, -3.598, 12.905], [-3.235, -0.38, 14.84], [-1.346, -8.559, 15.139], [-3.062, -6.021, 15.3], [2.857, -10.508, 15.087], [-4.634, -3.809, 14.93], [0.005, -6.029, 15.663], [-0.299, -2.474, 16.349], [-3.409, -2.344, 16.984], [0.68, -8.99, 16.999], [-2.444, -8.656, 17.664], [-1.989, -5.166, 18.008], [1.818, -6.637, 17.916], [-1.344, -2.678, 18.852], [0.971, -4.228, 19.094], [-5.605, -0.686, 19.015], [-2.509, -0.219, 19.426], [-0.258, -7.356, 19.614], [-3.273, -6.913, 20.463], [-3.18, -3.026, 20.984], [-1.236, -4.887, 20.772]]}}], "notes_on_the_results": {"notes": ["the chemical potentials given are in the middle of the range that the two crystals allow; the search could add or remove atoms at those, as if from a reservoir, and the interface energy includes what that gained; had the two crystals been their only source, with pure elements left over, the same cells would give about 2.1 J/m², or less if those elements reacted in turn"]}, "run_times": ["structure search with the learned potential PET-MAD (172 atoms): 527 s on 16 vCPUs (Intel Xeon).", "r²SCAN relaxation in our DFT code (172 atoms): 220 s on 16 vCPUs (Intel Xeon).", "r²SCAN single point in our DFT code (172 atoms): 442 s on 16 vCPUs (AMD EPYC)."]}